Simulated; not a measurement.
{"formula": "MnRe2O8", "space_group": "C2/m", "property": "dielectric response", "method": {"name": "r²SCAN+U+rVV10 (U = 1.7 eV on Mn) finite displacements for the vibrations and the Born charges, by forces and Berry phases, and HSE06 perturbation theory for the electronic permittivity, at 0 K, in its magnetic order", "program": "dft", "known_error": "In our tests of this method on magnetic insulators in which HSE06 gave a value, most of them with a U, the electronic permittivity was typically 5% from the measured one (12 crystals, whose mean errors reached 10%), and the static one typically 7% (15, many measured at room temperature, whose mean errors reached 21%), but no tested crystal was made of layers or chains."}, "notes": ["Perturbation theory here doesn't take r²SCAN with spin, so the electronic permittivity is HSE06's, on the same structure.", "The indices and the reflectance, at normal incidence, hold well below the gap and above the vibrations, and the polarisability is by Clausius and Mossotti's relation. A single permittivity is a mean over directions, and the single index and the reflectance follow from the mean electronic permittivity. The principal indices are listed lowest first, and the birefringence is their spread.", "Tensors have x along a and y in the plane of a and b, and a Born tensor is that of the atom at its site's listed position, with a row for each direction of the field. An element's sites are numbered in the structure's order.", "The listed frequencies are harmonic, at Γ and transverse, with each degenerate set given once. Stability away from Γ wasn't calculated.", "The values leave out spin–orbit coupling.", "The remaining notes are on the crystal's structure and ground state.", "In our tests on oxides, the gap in r²SCAN with a U missed measured ones by 0.5 eV on average, and was about as often too wide as too narrow.", "r²SCAN+U+rVV10 can choose the wrong magnetic order, or give one to a crystal that really has none."], "values": {"static_permittivity": 5.79, "electronic_permittivity": 3.28, "ionic_permittivity": 2.51, "refractive_index": 1.81, "principal_refractive_indices": [1.749, 1.836, 1.85], "birefringence": 0.1, "reflectance_below_the_gap": 0.083, "electronic_polarisability_Å3_per_formula_unit": 16.5, "static_permittivity_tensor": [[6.23, 0, 0.45], [0, 6.26, 0], [0.45, 0, 4.87]], "electronic_permittivity_tensor": [[3.39, 0, 0.09], [0, 3.37, 0], [0.09, 0, 3.09]], "born_charges_e": [{"site": "Mn", "mean": 3.09, "tensor": [[3.31, 0, 0.42], [0, 3.43, 0], [-0.31, 0, 2.53]]}, {"site": "Re", "mean": 3.66, "tensor": [[3.81, 0, -0.01], [0, 3.68, 0], [0.44, 0, 3.47]]}, {"site": "O1", "mean": -1.32, "tensor": [[-2.61, 0, -0.51], [0, -0.65, 0], [-0.3, 0, -0.72]]}, {"site": "O2", "mean": -1.1, "tensor": [[-0.87, 0, -0.38], [0, -0.39, 0], [-0.59, 0, -2.03]]}, {"site": "O3", "mean": -1.39, "tensor": [[-0.99, -0.68, 0.35], [-0.73, -2.18, 0.9], [0.31, 0.75, -0.99]]}], "infrared_active_frequencies_cm-1": [122, 134, 149, 192, 207, 210, 292, 306, 321, 350, 374, 918, 925, 948, 1015], "permittivity_that_each_adds": [0.0, 0.02, 0.14, 0.38, 0.59, 0.57, 0.13, 0.13, 0.02, 0.01, 0.03, 0.16, 0.2, 0.12, 0.0], "other_optical_frequencies_cm-1": [59, 72, 105, 122, 131, 152, 322, 327, 350, 350, 385, 894, 903, 953, 1011], "highest_polar_longitudinal_frequency_cm-1": 1019}, "structure": {"cell": {"a": 9.954, "b": 5.946, "c": 5.4, "beta": 92.5}, "sites": [["Mn", "2a", 0, 0, 0], ["Re", "4i", 0.3304, 0, 0.3092], ["O", "4i", 0.1561, 0, 0.2853], ["O", "4i", 0.3743, 0, 0.6193], ["O", "8j", 0.1123, 0.2569, 0.8289]], "relaxed_in": "r²SCAN+U+rVV10 (U = 1.7 eV on Mn)", "starting_structure": "a calculated one from the Materials Project"}, "ground_state": {"method": "r²SCAN+U+rVV10", "program": "dft", "energy_above_hull_meV_per_atom": 0, "magnetic_order": "antiferromagnetic"}, "notes_on_the_results": {"notes": ["Light that passes straight through the layers has indices of 1.836 and 1.841, which differ by 0.005.", "For a field straight across the layers the static permittivity is 4.87. Of the 2.51 that the ions add to the mean permittivity, 0.59 comes from the vibration at 207 cm⁻¹ (kinetic energy 73% Mn and 24% O), 0.57 from that at 210 cm⁻¹ (81% Mn and 14% O) and 0.38 from that at 192 cm⁻¹ (64% Mn, 25% O and 10% Re). The lowest vibration that adds 0.1 or more is at 149 cm⁻¹ (84% O and 15% Mn), and adds 0.14. The polar vibrations' mean frequency, weighted by what each adds and taken over inverse squares, is 229 cm⁻¹.", "The lowest optical vibration's kinetic energy is 64% O and 36% Re, and the highest one's 99% O.", "The structure's symmetry forbids piezoelectricity.", "For comparison, the crystal was relaxed again and calculated wholly in PBEsol, with a U of 3.9 eV on Mn, without dispersion forces. Its volume there is 22.3% larger, and its space group is P-3m1. Its gap on the k-mesh is then 3.29 eV. That gives a mean electronic permittivity of 2.96 and a static one of 4.95, with the lowest vibration at 28 cm⁻¹. That relaxation, and any run in PBEsol with phonons or Berry phases, count in this record's times, but not in its values.", "The remaining notes are on the crystal's structure and ground state.", "The crystal's relaxation began in space group P-3 with 11 atoms in the primitive cell, and didn't keep that symmetry.", "An estimate puts this formula's other structure higher. It rests on a stored DFT result in the DFT code's r²SCAN+U+rVV10."]}, "run_times": {"this_property": ["r²SCAN+U+rVV10 finite-difference Γ-point phonons with their ground state (22 atoms, 45 k-points, spin-polarised): 6.3 min on 16 vCPUs (AMD EPYC).", "r²SCAN+U+rVV10 single point with Berry-phase polarisation, 21 runs (22 atoms, 5×5×5 k-mesh, spin-polarised): 18 to 48 s each on 16 vCPUs (AMD EPYC), summing to 13 min.", "HSE06 single point (22 atoms, 18 k-points, spin-polarised): 35 s on 16 vCPUs (AMD EPYC).", "HSE06 DFPT permittivity and Born charges with their ground state (22 atoms, 18 k-points, further k-points of its own for the field's response, spin-polarised): 3.4 min on 32 vCPUs (AMD EPYC).", "PBEsol+U single point (22 atoms, 36 k-points, spin-polarised): 15 s on 4 vCPUs (AMD EPYC).", "PBEsol+U relaxation, 3 runs (22 atoms, spin-polarised): from 11 s (30 k-points, 2 steps) to 20 s (36 k-points, 11 steps) on 16 vCPUs (AMD EPYC), summing to 44 s.", "PBEsol+U single point with band energies, 2 runs (22 atoms, 108 k-points, spin-polarised): 15 s (bands at 23 k-points) and 19 s (bands at 64 k-points) on 16 vCPUs (AMD EPYC).", "PBEsol+U DFPT Γ-point phonons, permittivity and Born charges with their ground state (22 atoms, 30 k-points, further k-points of its own for the field's response, spin-polarised): 93 s on 16 vCPUs (AMD EPYC).", "Together these used 7.8 vCPU-hours."]}}